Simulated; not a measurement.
{"formula": "Ba2MnSe3", "space_group": "Pnma", "property": "refractive index and optical absorption", "method": {"name": "r²SCAN+rVV10 by independent particles, moved to HSE06's gap, without excitons, local fields, phonons or spin–orbit coupling", "program": "dft", "known_error": "We have no test on magnets, and in our tests on 54 other crystals with direct gaps over 1.2 eV, it missed the refractive index measured below the gap by 3% on average."}, "notes": ["In a magnet one shift for all transitions is crude, and those within an ion's own shell, which colour many such crystals, are missing.", "The onsets share the error of HSE06's gap. In our tests on eight chalcogenides of divalent manganese, HSE06 missed the measured gap by 0.3 eV on average, and was about 1 eV too narrow in the one oxide.", "The remaining notes are on the crystal's structure and ground state.", "Without a U, the gap in r²SCAN+rVV10 of a compound with moments on an open d shell can be several times too narrow.", "r²SCAN+rVV10 can choose the wrong magnetic order, or give one to a crystal that really has none."], "caution": "Some of these results are doubtful; see the notes after them.", "structure": {"cell": {"a": 9.117, "b": 4.46, "c": 17.721}, "sites": [["Ba", "4c", 0.0813, 0.25, 0.2129], ["Ba", "4c", 0.2436, 0.25, 0.9568], ["Mn", "4c", 0.1278, 0.25, 0.6336], ["Se", "4c", -0.0016, 0.25, 0.3996], ["Se", "4c", 0.1827, 0.25, 0.7731], ["Se", "4c", 0.3757, 0.25, 0.572]], "relaxed_in": "r²SCAN+rVV10", "starting_structure": "a measured one from the Crystallography Open Database"}, "values": {"refractive_index_at_long_wavelengths": 2.33, "electronic_permittivity": 5.44, "refractive_index_at_589_nm": 2.48, "refractive_index_at_589_nm_by_polarisation": {"along a": 2.46, "along b": 2.5, "along c": 2.47}, "birefringence_at_long_wavelengths": 0.031, "birefringence_at_589_nm": 0.043, "abbe_number": null, "onset_of_direct_absorption_at_1_per_μm_eV": 3.02, "onset_above_band_gap_eV": 0.49, "onset_of_direct_absorption_at_10_per_μm_eV": 3.47, "direct_absorption_at_589_nm_per_μm": 0, "efficiency_of_an_ideal_solar_cell_0.5_μm_thick_by_direct_absorption_percent": 4.2}, "ground_state": {"method": "r²SCAN+rVV10", "program": "dft", "energy_above_hull_meV_per_atom": 0, "magnetic_order": "antiferromagnetic"}, "notes_on_the_results": {"notes": ["Every transition is moved up by 0.66 eV, which makes the least direct gap 2.53 eV, as in HSE06. That is also its band gap.", "The transition across r²SCAN+rVV10's least direct gap is forbidden or nearly so: its Kane energy 2|p|²/m is under 0.01 eV. The first transition at that point whose mean Kane energy is 1 eV or more lies 0.93 eV higher.", "Direct absorption that is under 1 per μm, but can still matter in a thick piece, begins at the least direct gap of 2.53 eV.", "Some polarisation reaches 1 per μm at 2.97 eV, and at 3.06 eV all of them do, a spread of 0.10 eV. By axis, it is first reached at 2.97 eV along a, 3.02 eV along b and 3.06 eV along c.", "Up to 10 eV, the mean ε₂, smoothed, has a peak of 8.1 at 7.0 eV.", "The mean index rises by 0.1348 from 656 to 486 nm, for an Abbe number of 11.0, which doesn't count, since the crystal absorbs at or near those wavelengths.", "Sunlight (AM1.5G) offers 5.8 mA/cm² above the band gap of 2.53 eV, of which a film 500 nm thick on a mirror, with no reflection at its front, absorbs 2.1. With only the radiative loss of a perfect absorber with that gap, a film's efficiency would be 4.2%.", "The order of its spins splits polarisations that the given structure makes alike, so the spread of the onsets is unsure, and the birefringence may owe something to that order."]}, "run_times": {"this_property": ["HSE06 single point (48 atoms, 4 k-points, spin-polarised): 52 s on 32 vCPUs (AMD EPYC).", "r²SCAN+rVV10 single point with independent-particle optics (48 atoms, 36 k-points, 371 empty bands, spin-polarised): 2.2 h on 32 vCPUs (AMD EPYC).", "r²SCAN+rVV10 single point with independent-particle optics (48 atoms, 36 k-points, 1 k-point for the optics, 209 empty bands, spin-polarised): 10 min on 16 vCPUs (AMD EPYC).", "Together these used 74 vCPU-hours."]}}